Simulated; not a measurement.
{"material": "amorphous SiO₂/largely crystalline HfO₂ with an oxide layer of 50% Nb and 50% Tm, at 10.9×10¹⁴ cations/cm²", "family": "thinner and thicker dipole layers between amorphous silica and largely crystalline hafnia", "design": {"dopant": "Nb", "codopant": "Tm", "share": 50, "cations": 12}, "added_cations_1e14_per_cm2": {"Nb": 5.44, "Tm": 5.44}, "method": "Learned potentials made this structure. NEP89 quenched the two films, and PET-MAD relaxed them, and then, with every mass set to 25 u, melted the middle of the stack at 5000 K, held it at 3200 K for 4.5 ps, cooled it to 1400 K in 9 ps and then to 100 K, and relaxed it. r²SCAN in our DFT code at 500 eV (PAW, Γ point, dipole correction) then relaxed it for up to 12 steps, towards 0.12 eV/Å. Atoms tagged 0 stayed where the potentials put them, and those tagged 2 moved as one body. The undoped stacks' and crystalline oxides' values were calculated beforehand in our DFT code, with the same PAW files. A threshold shift is the vacuum step of a blank, which is the same stack with a layer of HfO₂, less this stack's. The learned potential is poor for open 4f shells, so it melted Lu in place of Tm, and only the DFT relaxation tells the two apart. There Tm is trivalent, with its 4f electrons held in the core, so their levels are left out of the gap. The blank's layer has as many cations as this one. What HSE06 adds to the blank is taken from a blank with eight. No cell was tested for whether bonds still join the silica to the hafnia.", "check_against_measurements": "At this dose the method failed its check. With La, Al and Y, mean shifts from the blank were 0.37 V off, where predicting no shift gives 0.29, though the three came out in the measured order. From the stack with no layer, which wasn't the check's zero, they were 0.20 V off. The measured values were interpolated or scaled from other doses, and the other elements and quantities are unchecked at this one. No measured shift was compared for Nb. No measured shift was compared for Tm.", "limits": "There is no silicon channel, gate metal or fixed charge, and the layer was put at the interface by hand. The potentials have no explicit long-range electrostatics. PET-MAD's energies favour large dipoles more than r²SCAN's do, so it probably exaggerates differences between layers. The slab's free faces can set its gap. The melt's height is fixed by an assumed volume for each oxide, which the added thickness mostly repeats.", "note": "This is one small glass. Its step scatters from glass to glass by 0.6 to 1.2 V, depending on the layer, so only the mean of many is a prediction. A state's shares are as our DFT code divides it among the atoms, and another division would give other shares.", "caution": "Some of these results are doubtful; see the notes after them.", "zero_of_the_shifts": "The blank only adds HfO₂ to HfO₂, which should shift nothing, yet its vacuum step lies 0.41 ± 0.05 V from that of the stack with no layer, for an unknown cause. So the zero of these shifts is unsure by about that much, and those from the blank were mostly more negative than the measured ones. This layer's mean shift is negative from the blank and positive from the stack with no layer, so the calculation doesn't show which way it moves a threshold.", "threshold_shift_of_all_cells_V": {"mean": -0.107, "standard_error": 0.078, "cells": 128, "mean_from_the_stack_with_no_layer": 0.303}, "r2SCAN": {"vacuum_step_hafnia_less_silica_eV": -0.508, "slab_gap_eV": 3.373, "highest_filled_state_shares": {"O": 0.95, "Si": 0.0, "Hf": 0.05, "Tm": 0.0, "Nb": 0.0}, "lowest_empty_state_shares": {"O": 0.31, "Si": 0.0, "Hf": 0.0, "Tm": 0.03, "Nb": 0.66}, "threshold_shift_V": -1.366, "largest_force_left_eV_per_angstrom": 0.175, "dopants": {"Nb": {"effective_coordination_number": 4.57, "oxygen_bond_angstrom": 1.926, "share_of_its_oxygens_on_Si": 0.08, "share_of_its_oxygens_on_Hf": 0.38}, "Tm": {"effective_coordination_number": 5.31, "oxygen_bond_angstrom": 2.219, "share_of_its_oxygens_on_Si": 0.14, "share_of_its_oxygens_on_Hf": 0.45}}, "Si_O_Si_bridges": 46, "oxygens_on_one_Si": 4, "O_O_bonds": 0}, "structure_from_the_learned_potentials": {"cell_angstrom": [10.5, 10.5, 31.0], "elements": "O O O O Si O O Si O Si O Si O O O O O Si Si O O Si Si Si O Si O O O Si O O O Si Si O O O Si O Si O O Si O Si O O Si O O O O O Si O O O O O O Si O Si Si O O O Si O O Si O O Hf O O O O O Hf O Hf Hf O O O Hf Hf O Hf Hf O O Hf Hf O O O O O O O O O Hf O O Hf Hf O O O O O O O Hf O O O Hf Hf Hf O Hf Hf O O O Hf O O O Hf O O O Hf O Hf O Hf O O Tm Tm O O Nb O O O O Tm O O O Nb O O O O Nb O O Tm O O O Tm O O Tm Nb O O O Nb Nb", "tags": "111010101100111010101010011111110101000001110000000000011001110011110001112212122212112122222111111122121221212212112121112111222212211221112122111111111111111111111111111111111111", "positions_angstrom": [[2.963, 5.586, 11.522], [7.75, 8.132, 9.897], [10.044, 1.9, 12.296], [5.884, 2.443, 5.599], [0.814, 1.158, 13.025], [0.564, 1.267, 5.514], [8.222, 6.333, 11.744], [8.22, 1.629, 8.399], [9.006, 5.995, 9.304], [4.091, 5.232, 10.374], [4.979, 0.571, 7.365], [3.121, 4.092, 7.782], [3.811, 3.682, 13.99], [0.58, 9.137, 9.919], [2.222, 2.296, 15.907], [8.508, 2.124, 5.36], [9.383, 8.711, 11.902], [9.2, 8.319, 5.976], [1.619, 8.218, 9.082], [8.0, 7.351, 5.37], [5.601, 1.15, 9.802], [5.835, 0.018, 8.618], [7.945, 7.953, 11.532], [1.862, 1.843, 8.876], [3.276, 1.653, 5.73], [4.464, 7.829, 9.128], [8.549, 1.628, 9.974], [3.208, 4.994, 9.071], [0.198, 5.478, 11.503], [1.524, 6.303, 11.239], [9.052, 3.835, 10.813], [1.396, 6.732, 9.682], [7.012, 6.582, 7.647], [9.21, 5.427, 10.818], [3.934, 6.487, 6.269], [3.118, 8.611, 9.584], [9.583, 1.3, 7.596], [5.411, 6.386, 5.575], [4.66, 1.943, 6.549], [0.157, 7.94, 5.327], [6.974, 6.236, 6.046], [1.072, 10.321, 12.15], [3.148, 1.914, 9.836], [9.749, 2.375, 10.763], [1.915, 0.639, 7.785], [9.534, 1.0, 5.992], [1.792, 3.168, 7.914], [2.84, 7.321, 5.41], [8.152, 7.243, 8.608], [7.395, 0.229, 8.211], [2.162, 9.77, 5.524], [4.149, 7.168, 7.711], [7.429, 4.682, 5.728], [3.195, 5.057, 6.494], [1.643, 8.293, 5.907], [2.082, 2.217, 12.983], [4.924, 6.626, 10.149], [9.048, 9.944, 5.725], [7.467, 2.858, 7.641], [6.752, 8.515, 12.418], [4.929, 3.852, 10.55], [3.716, 2.139, 13.372], [4.41, 3.12, 7.638], [1.981, 0.748, 6.139], [4.597, 2.215, 10.492], [0.6, 2.047, 9.901], [5.541, 9.004, 8.985], [7.088, 8.976, 17.414], [7.337, 3.072, 6.033], [9.196, 7.953, 7.579], [1.437, 8.235, 7.504], [0.412, 9.014, 11.532], [7.37, 8.594, 21.893], [9.485, 8.248, 16.418], [2.136, 0.51, 25.245], [0.383, 6.908, 25.669], [6.238, 3.614, 19.758], [2.139, 9.756, 23.661], [9.381, 0.981, 20.328], [5.636, 9.764, 23.657], [9.135, 0.511, 25.243], [5.636, 7.237, 23.858], [9.039, 9.773, 21.475], [5.636, 0.514, 25.242], [7.425, 3.288, 22.017], [2.022, 8.252, 15.862], [5.636, 1.987, 23.852], [2.577, 5.098, 18.356], [7.387, 8.35, 24.141], [7.386, 4.468, 25.614], [5.636, 5.763, 25.246], [0.387, 3.096, 24.143], [3.887, 4.467, 25.618], [4.462, 0.987, 21.006], [3.777, 7.693, 19.951], [9.252, 4.966, 18.243], [7.411, 5.821, 21.73], [1.814, 8.39, 19.426], [3.713, 6.639, 18.231], [6.415, 1.138, 18.975], [0.386, 4.466, 25.614], [9.136, 7.232, 23.848], [6.703, 7.168, 15.133], [7.389, 6.91, 25.668], [9.056, 3.581, 19.925], [7.387, 3.1, 24.14], [2.136, 7.229, 23.855], [0.192, 8.608, 22.003], [3.885, 8.348, 24.145], [9.107, 4.78, 21.619], [7.386, 9.718, 25.616], [0.384, 9.716, 25.612], [2.01, 3.596, 19.818], [2.136, 1.979, 23.853], [4.05, 8.522, 21.886], [1.684, 0.953, 19.816], [3.884, 6.909, 25.673], [5.739, 4.643, 21.464], [9.137, 1.982, 23.853], [0.383, 3.218, 21.866], [3.837, 0.254, 18.009], [2.025, 4.561, 21.627], [3.885, 3.1, 24.143], [3.464, 1.615, 19.465], [7.84, 3.535, 17.55], [0.332, 2.334, 19.875], [2.136, 5.76, 25.246], [5.635, 4.515, 23.659], [3.885, 1.659, 25.669], [3.887, 9.718, 25.618], [7.559, 2.048, 20.363], [7.385, 1.661, 25.667], [9.134, 9.76, 23.658], [2.432, 6.136, 20.47], [5.509, 9.918, 21.536], [9.137, 4.509, 23.657], [0.386, 1.657, 25.672], [0.951, 0.111, 17.11], [0.426, 7.32, 20.493], [0.104, 2.948, 17.89], [9.136, 5.762, 25.24], [3.266, 9.089, 13.644], [0.387, 8.346, 24.14], [2.138, 4.508, 23.662], [3.902, 3.788, 21.933], [8.487, 3.661, 15.335], [0.742, 8.546, 17.541], [0.729, 0.654, 14.545], [1.691, 5.721, 13.921], [2.477, 7.517, 14.211], [8.979, 5.581, 16.275], [9.263, 6.088, 20.02], [7.273, 0.546, 21.625], [1.389, 7.737, 12.122], [5.481, 5.079, 14.607], [5.459, 8.991, 19.623], [9.306, 8.598, 19.851], [7.614, 6.367, 18.192], [5.951, 3.122, 17.722], [9.032, 1.627, 15.902], [4.956, 9.563, 16.001], [4.029, 3.281, 18.37], [7.086, 4.102, 13.99], [7.934, 7.304, 16.543], [0.157, 3.488, 14.984], [0.37, 5.816, 21.919], [5.427, 8.671, 14.055], [5.236, 6.31, 20.501], [4.576, 1.868, 12.049], [4.134, 1.013, 14.381], [7.272, 7.294, 20.13], [4.202, 6.843, 14.265], [5.917, 1.541, 16.647], [2.958, 0.071, 15.791], [5.753, 10.288, 17.595], [0.66, 5.949, 18.31], [2.452, 4.959, 16.353], [5.556, 4.463, 16.559], [0.283, 1.69, 16.305], [1.967, 4.021, 14.89]]}, "structure_after_r2SCAN": {"cell_angstrom": [10.5, 10.5, 31.0], "elements": "O O O O Si O O Si O Si O Si O O O O O Si Si O O Si Si Si O Si O O O Si O O O Si Si O O O Si O Si O O Si O Si O O Si O O O O O Si O O O O O O Si O Si Si O O O Si O O Si O O Hf O O O O O Hf O Hf Hf O O O Hf Hf O Hf Hf O O Hf Hf O O O O O O O O O Hf O O Hf Hf O O O O O O O Hf O O O Hf Hf Hf O Hf Hf O O O Hf O O O Hf O O O Hf O Hf O Hf O O Tm Tm O O Nb O O O O Tm O O O Nb O O O O Nb O O Tm O O O Tm O O Tm Nb O O O Nb Nb", "tags": "111010101100111010101010011111110101000001110000000000011001110011110001112212122212112122222111111122121221212212112121112111222212211221112122111111111111111111111111111111111111", "positions_angstrom": [[2.965, 5.553, 11.498], [7.754, 8.111, 9.91], [10.032, 1.811, 12.283], [5.884, 2.443, 5.599], [0.779, 1.034, 13.024], [0.564, 1.267, 5.514], [8.236, 6.277, 11.728], [8.22, 1.629, 8.399], [9.0, 5.974, 9.28], [4.123, 5.209, 10.373], [4.979, 0.571, 7.365], [3.121, 4.092, 7.782], [3.74, 3.515, 14.152], [0.54, 9.042, 9.901], [2.086, 1.96, 15.962], [8.508, 2.124, 5.36], [9.395, 8.646, 11.927], [9.2, 8.319, 5.976], [1.618, 8.174, 9.074], [8.0, 7.351, 5.37], [5.588, 1.126, 9.822], [5.835, 0.018, 8.618], [7.958, 7.897, 11.547], [1.862, 1.843, 8.876], [3.276, 1.653, 5.73], [4.467, 7.818, 9.134], [8.547, 1.589, 9.969], [3.239, 4.98, 9.072], [0.207, 5.408, 11.44], [1.524, 6.233, 11.166], [9.042, 3.787, 10.796], [1.41, 6.665, 9.616], [7.012, 6.582, 7.647], [9.206, 5.377, 10.784], [3.934, 6.487, 6.269], [3.108, 8.573, 9.602], [9.583, 1.3, 7.596], [5.411, 6.386, 5.575], [4.66, 1.943, 6.549], [0.157, 7.94, 5.327], [6.974, 6.236, 6.046], [1.103, 10.26, 12.069], [3.151, 1.925, 9.828], [9.746, 2.326, 10.766], [1.915, 0.639, 7.785], [9.534, 1.0, 5.992], [1.792, 3.168, 7.914], [2.84, 7.321, 5.41], [8.152, 7.243, 8.608], [7.395, 0.229, 8.211], [2.162, 9.77, 5.524], [4.149, 7.168, 7.711], [7.429, 4.682, 5.728], [3.195, 5.057, 6.494], [1.643, 8.293, 5.907], [2.044, 2.094, 13.059], [4.942, 6.612, 10.145], [9.048, 9.944, 5.725], [7.467, 2.858, 7.641], [6.769, 8.43, 12.447], [4.961, 3.833, 10.541], [3.69, 2.03, 13.439], [4.41, 3.12, 7.638], [1.981, 0.748, 6.139], [4.592, 2.2, 10.518], [0.6, 2.03, 9.896], [5.534, 9.0, 8.973], [6.774, 8.487, 17.704], [7.337, 3.072, 6.033], [9.196, 7.953, 7.579], [1.437, 8.235, 7.504], [0.411, 8.946, 11.516], [6.862, 8.321, 22.029], [9.385, 7.879, 16.767], [1.682, 0.261, 25.371], [-0.071, 6.66, 25.796], [5.843, 3.213, 19.837], [1.685, 9.508, 23.787], [9.05, 0.698, 20.615], [5.183, 9.515, 23.784], [8.681, 0.262, 25.369], [5.182, 6.988, 23.984], [8.577, 9.498, 21.66], [5.182, 0.265, 25.368], [6.998, 3.025, 22.124], [2.028, 7.904, 15.718], [5.182, 1.738, 23.978], [2.225, 4.848, 18.506], [6.933, 8.102, 24.267], [6.933, 4.22, 25.741], [5.182, 5.514, 25.372], [-0.066, 2.848, 24.269], [3.433, 4.219, 25.744], [4.248, 0.765, 20.949], [3.318, 7.434, 20.121], [8.878, 4.667, 18.362], [6.958, 5.535, 21.742], [1.353, 8.163, 19.651], [2.973, 6.665, 18.236], [6.532, 0.547, 19.007], [-0.068, 4.218, 25.741], [8.683, 6.983, 23.975], [6.639, 7.016, 15.204], [6.935, 6.662, 25.794], [8.689, 3.251, 20.012], [6.933, 2.852, 24.267], [1.682, 6.98, 23.981], [-0.24, 8.371, 22.157], [3.431, 8.1, 24.271], [8.689, 4.492, 21.72], [6.932, 9.47, 25.742], [-0.069, 9.467, 25.738], [1.557, 3.352, 19.94], [1.682, 1.731, 23.98], [3.614, 8.28, 21.999], [1.378, 0.662, 19.976], [3.43, 6.66, 25.799], [5.315, 4.333, 21.542], [8.683, 1.734, 23.98], [-0.054, 2.97, 22.004], [3.596, -0.106, 18.195], [1.578, 4.302, 21.755], [3.432, 2.851, 24.269], [3.103, 1.37, 19.511], [7.517, 3.225, 17.594], [-0.021, 1.998, 19.996], [1.682, 5.511, 25.373], [5.182, 4.266, 23.786], [3.431, 1.411, 25.795], [3.433, 9.469, 25.744], [7.218, 1.719, 20.492], [6.931, 1.412, 25.793], [8.68, 9.511, 23.784], [2.046, 5.863, 20.597], [5.13, 9.636, 21.677], [8.683, 4.26, 23.783], [-0.068, 1.409, 25.799], [0.891, -0.371, 17.021], [-0.065, 7.106, 20.648], [-0.132, 2.402, 17.979], [8.682, 5.514, 25.367], [3.264, 8.978, 13.705], [-0.067, 8.097, 24.266], [1.684, 4.26, 23.788], [3.468, 3.522, 22.042], [8.354, 3.283, 15.466], [0.892, 7.924, 17.546], [0.628, 0.415, 14.483], [1.718, 5.472, 13.974], [2.499, 7.304, 14.062], [8.712, 5.266, 16.393], [8.89, 5.769, 20.117], [6.858, 0.294, 21.813], [1.387, 7.646, 12.082], [5.419, 4.945, 14.708], [5.072, 8.679, 19.755], [8.76, 8.274, 20.1], [7.281, 5.989, 18.278], [5.576, 3.02, 17.796], [8.939, 1.216, 15.904], [4.923, 9.399, 16.096], [3.621, 3.124, 18.514], [6.933, 3.787, 14.148], [7.765, 7.052, 16.716], [0.032, 3.218, 15.034], [-0.064, 5.575, 22.048], [5.432, 8.57, 14.113], [4.751, 5.946, 20.46], [4.52, 1.885, 12.074], [4.131, 0.836, 14.356], [6.845, 7.041, 20.159], [4.256, 6.69, 14.054], [5.368, 1.395, 16.966], [2.927, -0.173, 15.736], [5.493, 9.916, 17.882], [0.313, 5.582, 18.378], [2.121, 4.641, 16.522], [5.178, 4.418, 16.704], [0.189, 1.251, 16.371], [1.811, 3.77, 14.975]]}, "notes_on_the_results": {"known_limit": "Where our DFT code holds a lanthanide's 4f shell in the core, it uses pslibrary's PAW files with an added f projector. That projector was set by agreement with VASP, so a repeat in VASP isn't wholly independent. "}, "run_times": ["melt and quench of 2 cells with the learned potential PET-MAD, 64 runs (180 atoms): 2,581 to 5,042 s each on 4 vCPUs (AMD EPYC, Intel Xeon).", "r²SCAN relaxation in our DFT code, 128 runs (180 atoms): 157 to 736 s each on 16 vCPUs (AMD EPYC, Intel Xeon).", "HSE06 single point in our DFT code, 4 runs (180 atoms): 952 to 1,019 s each on 16 vCPUs (AMD EPYC)."]}